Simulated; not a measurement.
{"step": "CH3C(C)OH* + O* → CH3C(C)O* + OH*", "face": "Ru(0001)", "about": "Part of a network of reactions for the thermal atomic layer deposition of Ru on itself. The slab was cut from the crystal at rev-vdW-DF2's lattice (a = 2.711, c = 4.276 Å), and is 6.4 Å thick, with its lowest 50% of atoms held. In rev-vdW-DF2's tests of this slab with Cl, CO and an adatom, a finer k-mesh than the energies' moved an energy of adsorption by up to 0.01 eV (0.5%), a wider cell (where the site was the same) by 0.01 eV (0.6%), and more held layers by 0.07 eV (3.3%), where the percentages are of those energies' mean size.", "method": "Plane-wave PAW DFT in our DFT code. rev-vdW-DF2 made the structures and vibrations, from starts that learned potentials proposed, and r²SCAN+rVV10, optB88-vdW and RPBE are single points on those structures. optB88-vdW is close kin to rev-vdW-DF2, so their agreement shows little, and RPBE has no dispersion, so it binds large fragments too weakly. A star marks what is adsorbed. Each fragment is alone in its cell on a clean face, where a film that grows is crowded and rough. Energies are electronic, with no zero-point energy unless they say so. The slab is Ru64, with its lowest 32 atoms held, in a cell of 1.02 nm² by 25 Å, with a dipole correction. Its k-mesh is 2×2 shifted for structures and 3×3 shifted for energies, which are extrapolated from a Gaussian smearing of 0.2 eV. Each energy had a search for lower electronic states. rev-vdW-DF2's also tested for a magnet, and the other methods have spin only where it found one. Wavenumbers are with the slab held still, so by the reduced mass the stretch of a bond to one of its atoms is too low, by up to about half where that atom is much the lighter. Reactants and products are each at their lowest found, and apart, from runs that aren't among those timed here. Atoms count as bonded within 1.22 times the sum of their covalent radii plus 0.1 Å, and hollows of different stacking aren't told apart.", "search": "The learned potential PET-MAD began 18 scans and 40 guesses with the bonds half made, and refined the lowest, which it also tried at 24 other places. Another learned potential climbed from 32 copies of the lowest tops. DFT tried 2 of the lowest paths, and a lower one may exist. Moves between sites and conformers are taken to be faster than the step. One calculator jumped between all these structures, which is the likely cause of any warning on its trajectory's energy.", "known_errors": ["Against 15 barriers of small molecules on Ru, Rh, Ir and NiAl, derived from measurements (three are those of functionals that match molecular beams, one of them RPBE), the mean absolute error was 0.41 eV (46% of the mean size) in rev-vdW-DF2, 0.50 (55%) in r²SCAN+rVV10, 0.35 (39%) in optB88-vdW and 0.16 (18%) in RPBE. On average rev-vdW-DF2 put the 7 from the gas 0.56 eV (77%) too low, the 5 splittings on the surface 0.29 eV (31%) too low and the 3 recombinations 0.28 eV (22%) too high. In rev-vdW-DF2, 29 differences between them of over 0.2 eV (0.87 on average) were 58% off, and 86% had the right sign. So rev-vdW-DF2 missed our pass mark (0.2 eV and 25%, with differences under 50% off and 85% right in sign). RPBE met it. Trends between faces are barely tested. No measured case had a halogen, a precursor or a large ligand, or was on Mo or a silicide.", "A random 162 steps were searched again on PET-MAD alone, about three times as hard and from another seed. In rev-vdW-DF2 its top was over 0.1 eV lower (about 14% of a typical barrier) in 24, and that much higher in 11. Only 10 of the lower ones were converged saddles that lead to the products, and those were at most 0.5 eV lower.", "As a test of the program alone, VASP made r²SCAN+rVV10 single points on the same structures for 1099 steps of smaller fragments without spin. Its barriers differed from our DFT code's by a mean 0.004 eV (0.6% of their mean size), and by at most 0.03."], "outcome": "In DFT a rough band between a minimum of the reactants and one of the products showed no saddle above both, so the top is the highest minimum on it.", "top_above_the_reactants_eV": {"rev-vdW-DF2": 0.36, "r²SCAN+rVV10": 0.41, "optB88-vdW": 0.34, "RPBE": 0.31, "range": "0.10 eV, 28% of their mean size (0.07 eV without RPBE)"}, "reaction_energy_eV": {"rev-vdW-DF2": 0.53, "r²SCAN+rVV10": 0.52, "optB88-vdW": 0.53, "RPBE": 0.68, "range": "0.16 eV, 28% of their mean size (0.01 eV without RPBE)", "signs": "agree"}, "rates": {"about": "By transition-state theory, at kT/h over the highest in free energy of the top and the two sides, with no tunnelling, diffusion or count of equivalent paths. Where two fragments meet, a constant is per site, and is to be multiplied by both coverages. The adsorbate's atoms vibrate harmonically on a rigid slab, with imaginary modes and those under 50 cm⁻¹ raised to that, which understates the entropy of what is loosely bound.", "°C": [200, 300, 400], "forward": {"rev-vdW-DF2_zero_point_change_to_the_top_eV": -0.08, "rev-vdW-DF2_prefactor_over_the_top_at_300_°C_per_s": "2.7e+13", "log10_rate_constant_per_s": {"rev-vdW-DF2": [7.9, 9.0, 9.7], "r²SCAN+rVV10": [8.0, 9.0, 9.8], "optB88-vdW": [8.0, 9.0, 9.7], "RPBE": [6.4, 7.7, 8.6], "range": [1.6, 1.3, 1.2], "range_without_RPBE": [0.1, 0.0, 0.1]}}, "backward": "In every method its free energy only falls, so it's at the theory's ceiling of kT/h, about 1e13 per s."}, "in_rev-vdW-DF2": {"apart": {"CH3C(C)OH*": "C to 3 Ru", "O*": "O to 3 Ru", "CH3C(C)O*": "C to 3 Ru; C to 1 Ru; O to 1 Ru", "OH*": "O to 3 Ru"}, "along_the_path": {"before": {"eV_against_the_top_on_the_structures_mesh": -0.15, "parting_O7–H8_Å": 1.02, "forming_H8–O9_Å": 1.66, "bonded": "C to 3 Ru; O to 3 Ru"}, "top": {"eV_against_the_top_on_the_structures_mesh": 0.0, "parting_O7–H8_Å": 1.44, "forming_H8–O9_Å": 1.07, "bonded": "C to 3 Ru; O to 3 Ru"}, "after": {"eV_against_the_top_on_the_structures_mesh": 0.0, "parting_O7–H8_Å": 1.44, "forming_H8–O9_Å": 1.07, "bonded": "C to 3 Ru; O to 3 Ru"}}, "at_the_top": {"bonds_to_the_slab_Å": {"C1–Ru(s)": [2.03, 2.04, 2.04], "O9–Ru(s)": [2.11, 2.15, 2.17]}, "own_bonds_Å": {"C1–C2": 1.46, "C2–C3": 1.5, "C3–H4": 1.1, "C3–H5": 1.1, "C3–H6": 1.1, "C2–O7": 1.26, "H8–O9": 1.07}, "bader_charge_e": -1.09, "bader_charges_e": {"C1": -0.55, "C2": 0.86, "C3": 0.01, "H4": 0.04, "H5": 0.02, "H6": 0.05, "O7": -1.1, "H8": 0.63, "O9": -1.05}, "work_function_eV": {"clean": 5.3, "with_it": 5.02}, "d_band_centre_of_the_bonded_atoms_when_clean_eV": -1.46, "largest_move_of_a_slab_atom_Å": 0.1, "wavenumbers_cm-1": "24 64 83 100 238 262 272 295 390 484 546 585 623 890 968 986 999 1076 1192 1330 1407 1414 1451 2004 2949 3012 3045", "structure_Å": "C1 0.00 0.00 1.26; C2 -0.13 -0.06 2.72; C3 0.93 0.53 3.60; H4 0.47 1.27 4.27; H5 1.73 1.00 3.01; H6 1.35 -0.26 4.23; O7 -1.13 -0.61 3.26; H8 -2.11 -1.19 2.38; O9 -2.68 -1.54 1.54; Ru(s) 1.44 -0.80 0.07; Ru(s) 0.02 1.65 0.07; Ru(s) -1.41 -0.82 0.03; Ru(s) -2.67 -3.09 0.02; Ru(s) -4.01 -0.77 0.03"}}, "notes": ["Another path has a saddle in rev-vdW-DF2, at +0.32 eV from this top.", "In rev-vdW-DF2, r²SCAN+rVV10, optB88-vdW, RPBE the top lies below the reactants or the products, so the barrier is only the rise to the higher of those."], "run_times": ["a search for a fragment's poses with the learned potential PET-MAD (72 atoms): 458 s on 16 vCPUs (AMD EPYC).", "a search for a step's saddles with the learned potential PET-MAD (73 atoms): 1,733 s on 16 vCPUs (AMD EPYC).", "rev-vdW-DF2 search for a saddle and its ends in our DFT code, with the learned potential PET-MAD choosing the steps, 2 runs (73 atoms): 147 to 1,240 s each on 16 vCPUs (AMD EPYC).", "rev-vdW-DF2 relaxation of a slab in our DFT code (64 atoms): 29 s on 16 vCPUs (AMD EPYC).", "rev-vdW-DF2 single point on a slab in our DFT code, with a search for lower electronic states, 3 runs (64 to 73 atoms): 18 to 319 s each on 16 vCPUs (AMD EPYC).", "r²SCAN+rVV10 single point on a slab in our DFT code, with a search for lower electronic states, 2 runs (64 to 73 atoms): 115 to 221 s each on 16 vCPUs (AMD EPYC).", "optB88-vdW single point on a slab in our DFT code, with a search for lower electronic states, 2 runs (64 to 73 atoms): 35 to 67 s each on 16 vCPUs (AMD EPYC).", "RPBE single point on a slab in our DFT code, with a search for lower electronic states, 2 runs (64 to 73 atoms): 31 to 55 s each on 16 vCPUs (AMD EPYC).", "searches for saddles and their ends with a learned potential, and not DFT (73 atoms): 22 s on one shared H100.", "rev-vdW-DF2 force constants of an adsorbate by finite differences in our DFT code, 2 runs (73 atoms): 529 to 549 s each on 16 vCPUs (Intel Xeon)."]}